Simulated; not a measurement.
{"formula": "WPt8", "space_group": "I4/mmm", "property": "relaxed structure and formation energy", "method": {"name": "r²SCAN", "program": "our DFT code", "known_error": "On alloys and other crystals with few anions or none in our tests, it missed measured formation enthalpies by 0.05 eV per atom and volumes by 1.5% on average. Its competing phases and elements may have used one too. Put on one zero, their energies agreed within 0.13 meV per atom in nine of ten, but about one magnetic run in fifty ended in another state."}, "notes": ["A learned potential took the relaxation's first steps, and DFT finished it. No distortion of lower symmetry was looked for, except any that an order of spins or orbitals brings, so the crystal may be unstable against one.", "The values with spin–orbit coupling rest on a further run, with no atom moved. All the others leave it out. In our tests on six compounds, our DFT code and VASP differed by 0.01 eV per atom on average in the coupling's effect on the formation energy.", "The hull is built from a list of measured and predicted phases of these elements, in the same method. Most of those were relaxed by a learned potential and then loosely by DFT, which in a few left the potential's cell as it was.", "In our tests the cohesive energies of 22 transition metals missed by 0.4 eV per atom on average, and a compound carries its elements' errors in proportion.", "The states at the Fermi level are averaged over about 0.1 eV.", "A label such as Pt1 counts that element's sites, in the structure's order.", "The formation energy is relative to bcc W and fcc Pt.", "Our list of phases has no other structure of this formula, so none was compared."], "values": {"formation_energy_eV_per_atom": -0.208, "energy_above_hull_meV_per_atom": 0, "cohesive_energy_eV_per_atom": 6.14, "band_gap_eV": 0.0, "states_at_fermi_level_per_eV_per_atom": 0.86, "unenhanced_sommerfeld_coefficient_mJ_per_K2_per_mol_of_atoms": 2.03, "density_g_per_cm3": 21.07, "volume_Å3_per_atom": 15.27, "magnetic_order": "none", "formation_energy_with_spin_orbit_eV_per_atom": -0.188, "band_gap_with_spin_orbit_eV": 0.0, "states_at_fermi_level_with_spin_orbit_per_eV_per_atom": 0.84, "dimensions_of_bonding": 3, "is_polar": false, "nearest_neighbours_Å": {"Pt–Pt": 2.7, "W–Pt": 2.73}, "neighbours": {"W": "12 Pt (8 at 2.73 and 4 at 2.75 Å) [cuboctahedron]", "Pt1": "10 Pt at 2.70 to 2.88 Å and 2 W at 2.73 Å [cuboctahedron]", "Pt2": "1 W at 2.75 Å and 11 Pt at 2.76 to 2.88 Å [cuboctahedron]"}, "shortest_distances_of_other_pairs_Å": {"W–W": 3.91}, "lowest_mixture_of_other_formulas": [{"formula": "WPt4", "space_group": "I4/m", "share_of_atoms": 0.556, "formation_energy_eV_per_atom": -0.276, "structure_is_by_analogy": true}, {"formula": "Pt", "share_of_atoms": 0.444}], "energy_above_that_mixture_meV_per_atom": -55}, "structure": {"cell": {"a": 8.383, "c": 3.912}, "sites": [["W", "2a", 0, 0, 0], ["Pt", "8h", 0.3392, 0.3392, 0], ["Pt", "8i", 0.3284, 0, 0]], "relaxed_in": "r²SCAN", "before_relaxation": {"source": "a calculated one, made by putting other elements into a structure from the Materials Project or the Crystallography Open Database and relaxing it with the learned potential PET-OMat", "space_group": "I4/mmm", "cell": {"a": 8.406, "c": 3.968}, "sites": [["W", "2a", 0, 0, 0], ["Pt", "8h", 0.339, 0.339, 0], ["Pt", "8i", 0.3279, 0, 0]]}}, "notes_on_the_results": {"notes": ["The relaxed crystal is itself among the listed phases, one from OQMD.", "No lower state came from starting with parallel or opposed spins."]}, "run_times": {"relaxation_and_ground_state": ["Our DFT code, r²SCAN single point, 10 runs (9 atoms): from 9 s (320 k-points, light settings) to 16 s (648 k-points) on 4 vCPUs (AMD EPYC), summing to 2.3 min.", "Our DFT code, r²SCAN single point, 8 runs (spin-polarised, light settings): from 8 s to 15 s (both of those: 9 atoms, 320 k-points) on 16 vCPUs (AMD EPYC), summing to 94 s.", "Our DFT code, r²SCAN relaxation (9 atoms, 320 k-points, 4 steps): 15 s on 4 vCPUs (AMD EPYC).", "Our DFT code, r²SCAN single point with band energies (9 atoms, 320 k-points, bands at 159 k-points): 9 s on 16 vCPUs (AMD EPYC).", "Our DFT code, r²SCAN single point with density of states (9 atoms, 192 k-points, 1,536-point k-mesh for the density of states): 13 s on 4 vCPUs (AMD EPYC).", "Our DFT code, r²SCAN+SOC single point with density of states (9 atoms, 192 k-points, 1,536-point k-mesh for the density of states): 19 s on 16 vCPUs (AMD EPYC).", "Together these used 44 vCPU-minutes."]}}